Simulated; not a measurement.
{"formula": "HfPd2Pt5", "space_group": "Fmmm", "property": "optical response and colour of a metal", "method": {"name": "r²SCAN", "program": "dft", "known_error": "In our tests on 21 metals, its reflectance near 633 nm missed the measured one by 4 percentage points in the median, but by 19 to 28 in copper, TiN and AuAl₂, and in an earlier test by 38 in VN."}, "notes": ["The spectrum is that of independent particles, without local fields or spin–orbit coupling. The free electrons' damping isn't calculated, but taken as 0.1 eV. The transitions between bands are smeared by 0.1 eV, and their lifetimes, which would smooth peaks and dips, are left out.", "A reflectance is a flat surface's at normal incidence, and the colour is that of its mirror reflection in daylight. They and ε are means over polarisations. The film is free-standing and has that mean ε, and the sunlight is AM1.5G. The sphere is far smaller than the wavelength, and a value for a range is a mean over photon energy.", "The lowest plasmon is taken as the first energy at which ε₁ rises through zero with an ε₂ under 2, or under 5 if that zero is sharp."], "structure": {"cell": {"a": 5.598, "b": 7.907, "c": 11.294}, "sites": [["Hf", "4a", 0, 0, 0], ["Pd", "8i", 0, 0, 0.2514], ["Pt", "4b", 0, 0, 0.5], ["Pt", "16j", 0.25, 0.25, 0.1252]], "relaxed_in": "r²SCAN", "starting_structure": "a calculated one from the Alexandria database"}, "values": {"unscreened_plasma_energy_of_free_electrons_eV": 4.2, "least_unscreened_plasma_energy_over_polarisations_eV": 3.79, "polarisation_of_plasmon_and_onset": "along a", "lowest_plasmon_eV": null, "interband_onset_eV": null, "reflectance_percent": {"450 nm": 65, "550 nm": 67, "633 nm": 67, "650 nm": 68}, "permittivity_at_633_nm": {"ε1": -10, "ε2": 28}, "interband_ε2": {"0.5 eV": 98, "0.75 eV": 70, "1 eV": 58, "1.25 eV": 50, "1.5 eV": 44, "2 eV": 27, "3 eV": 12, "5 eV": 8.2}, "plasmonic_quality_−ε1/ε2_at_633_nm": 0.38, "colour_CIELAB": {"L*": 86, "a*": -1, "b*": 2, "C*": 2}, "sunlight_absorbed_by_an_opaque_piece_percent": 31, "daylight_through_a_10_nm_film_percent": 15, "width_of_hyperbolic_range_eV": 0.0, "absorption_of_a_small_sphere_in_water_um2_per_um3": {"400 to 700 nm": 12, "700 to 1350 nm": 2.9}, "mean_interband_ε2_from_800_to_2500_nm": 61}, "ground_state": {"method": "r²SCAN", "program": "dft", "energy_above_hull_meV_per_atom": 29, "magnetic_order": "none"}, "notes_on_the_results": {"notes": ["The free electrons' plasma energy is 4.20 eV (4.7 along a, 3.8 along b and 4.0 along c). The plasmon is given for light polarised along a, where the crystal conducts best. That polarisation's ε₁ first rises through zero at 8.58 eV, but with an ε₂ of 3.3 that is too damped to count as a plasmon. With such a loss a zero counts only if its width is under a fifth of its energy, and this one's width is 4.86 eV. That polarisation has no plasmon up to 24 eV.", "For light polarised along a, the ε₂ of the transitions between bands is already over 1 at 0.3 eV, the lowest energy that is looked at, so no onset is given.", "At 633 nm, by axis, ε is −14 + 24i along a, −18 + 27i along b and 0.27 + 33i along c. Depending on the polarisation, it reflects 69% along a, 72% along b and 61% along c, a contrast of 11 points.", "The absorption of a small sphere of it in water has no strong, clear peak between 0.5 and 5 eV, but rises to 63 μm² per μm³ by 5 eV. The sphere's plasmon needs ε₁ near −3.5 and a small ε₂.", "From 0.91 eV to 1.54 eV, ε₁ is negative for one polarisation and positive for another, and that is the widest of several such stretches. But to count as hyperbolic it has to be larger in size than ε₂ in both, and no such range is 0.05 eV wide. Within that stretch it comes nearest at 1.40 eV, where ε is −18 + 44i along a, −13 + 53i along b and 3.5 + 45i along c."]}, "run_times": {"this_property": ["r²SCAN single point with independent-particle optics (8 atoms, 480 k-points, 240-point k-mesh for the optics, 156 bands, k·p interpolation between the k-points): 2.2 min on 4 vCPUs (AMD EPYC)."]}}